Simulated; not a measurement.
{"formula": "ZrNbCu", "space_group": "P4/nmm", "property": "Bader charges", "method": {"name": "r²SCAN, with Bader's analysis of the density", "program": "our DFT code", "known_error": "In our tests on over 100 crystals, our DFT code's and VASP's mean charges of an element differed by 0.01 e in the median, and by about 0.3 e at most, in perchlorates, where our DFT code's match a calculation with all the electrons."}, "notes": ["A Bader charge is not an oxidation state: in a salt it's usually smaller, and in an alloy it also counts how the atoms share the space.", "Our own script averages the atoms' charges, and gives any maximum of the density on a bond between two like atoms of a non-metal or metalloid to those atoms.", "Electrons between the atoms, as in an electride, count as an atom's unless the density has a maximum there."], "structure": {"origin_choice": 2, "cell": {"a": 3.348, "c": 9.367}, "sites": [["Zr", "2c", 0.25, 0.25, 0.227], ["Nb", "2c", 0.25, 0.25, 0.5797], ["Cu", "2c", 0.25, 0.25, 0.9341]], "relaxed_in": "r²SCAN", "starting_structure": "a calculated one from the Alexandria database"}, "values": {"mean_charges_e": {"Zr": 1.09, "Nb": -0.36, "Cu": -0.74}, "mean_basin_volumes_Å3": {"Zr": 15.9, "Nb": 20.0, "Cu": 16.6}}, "ground_state": {"method": "r²SCAN", "program": "our DFT code", "energy_above_hull_meV_per_atom": 34, "magnetic_order": "none"}, "run_times": {"this_property": ["Our DFT code, r²SCAN single point with Bader charges (6 atoms, 864 k-points): 19 s on 4 vCPUs (AMD EPYC)."]}}